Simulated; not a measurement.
{"formula": "BiSe2", "space_group": "C2/m", "property": "lattice thermal conductivity", "of": {"temperature_K": 600}, "method": {"name": "the phonons' Boltzmann equation with three-phonon, four-phonon and isotope scattering, and wave-like tunnelling between branches, on forces from r²SCAN+rVV10", "program": "The DFT code, phono3py 4.13 and FourPhonon 1.3, with our own scripts for the force constants", "known_error": "In our tests near 300 K, some in PBEsol, crystals that were too anharmonic for this method or had imaginary modes came out at 0.3 to 4 times the measured value."}, "notes": ["Wavevectors q are in the reciprocal axes of the conventional cell.", "The vibrations are calculated without spin–orbit coupling, which can shift them with such heavy atoms.", "The remaining notes are on the crystal's structure and ground state.", "The ground state's two gaps alone don't show whether spin–orbit coupling has inverted the bands.", "Without spin–orbit coupling, the gap in r²SCAN+rVV10 of a compound of Pb, Bi or Po can be far wider than the real one, as it is in PbTe and Bi₂Te₃.", "With spin–orbit coupling a gap in r²SCAN+rVV10 is usually too narrow, unless the bands are inverted, so it needn't be nearer the real one than the gap without."], "caution": "Some of these results are doubtful; see the notes after them.", "values": {"conductivity_W_per_m_K": null}, "structure": {"cell": {"a": 16.75, "b": 4.163, "c": 12.066, "beta": 127.47}, "sites": [["Bi", "4i", 0.1102, 0, 0.394], ["Bi", "4i", 0.1987, 0, 0.0944], ["Se", "4i", 0.1552, 0, 0.8367], ["Se", "4i", 0.2895, 0, 0.6558], ["Se", "4i", 0.4152, 0, 0.4567], ["Se", "4i", 0.4636, 0, 0.0592]], "relaxed_in": "r²SCAN+rVV10", "starting_structure": "a calculated one from the Materials Project"}, "ground_state": {"method": "r²SCAN+rVV10", "program": "dft", "energy_above_hull_meV_per_atom": 15, "magnetic_order": "none"}, "notes_on_the_results": {"notes": ["The conductivity isn't settled, since at 600 K the calculated widths of its phonons are on average 9.0% of their frequencies, and we trust this perturbation theory only up to 8%. The fitted force constants give no imaginary phonon.", "Much of the heat would pass by tunnelling between modes, which this method overestimates in a crystal of weakly bound layers, chains or molecules. The solution itself came to 0.64 W/(m K), as a mean over directions. That and the figures below may be far off, and count as no values. In our tests, crystals that were too anharmonic mostly came out at 0.4 to 0.9 times their measured conductivities, but CuI at 4 times. The force constants were fitted to the forces in 118 randomly displaced supercells, with Born charges found by perturbation theory with r²SCAN.", "By direction, the solution came to 0.62 W/(m K) along a, 1.00 along b and 0.44 along c, and its principal values are 0.29, 0.62 and 1.00. The lowest lies 4° from the normal to a and b. The lowest isn't settled, since much of it is tunnelling between modes, which this method overestimates across weakly bound layers or chains.", "The heat capacity is 1.48 MJ/(m³ K). In displacements as large as classical thermal motion's, the cubic forces are 28% of the harmonic ones. The strongest bonds set that figure, which says little of a loosely held atom. Over all the modes, most of which carry little heat, the phonons' widths are on average 9.0% of their frequencies. Four-phonon collisions make 19% of the scattering of those that carry the heat.", "Half of the heat is carried by phonons below 26 cm⁻¹, and nine tenths below 74, in a spectrum that reaches 265 and whose widest gap runs from 192 to 253. Half is carried by free paths of over 7.2 nm, in modes that hold 1.3% of the heat capacity. Half is carried by phonons that are faster than 1.4 km/s, and half by those that live longer than 5.2 ps. These medians follow whichever modes still carry the heat, so more scattering can raise them.", "By frequency, in steps of 20 cm⁻¹ from zero, the shares of the heat are 39, 33, 15, 4, 4 and 2%, with 3% above 120. By branch, counted from the lowest at each wavevector, the first 6 carry 17, 22, 22, 7, 4 and 3%, and the other 30 together 26%.", "These are the 8 modes with the largest shares of the heat on this mesh of 850 wavevectors, each with its number of equivalent wavevectors, its frequency, speed and lifetime, and their joint share: branch 3 at q = (1/5, 0, −1/5), ×2, 15 cm⁻¹, 3.0 km/s, 29 ps, 3.5%; branch 3 at q = (0, 1/17, 0), ×2, 14 cm⁻¹, 3.0 km/s, 36 ps, 3.5%; branch 3 at q = (1/5, 0, 0), ×2, 16 cm⁻¹, 3.2 km/s, 26 ps, 3.1%; branch 2 at q = (1/5, 1/17, −1/5), ×4, 12 cm⁻¹, 1.6 km/s, 54 ps, 2.7%; branch 2 at q = (1/5, 1/17, 0), ×4, 12 cm⁻¹, 1.7 km/s, 32 ps, 1.7%; branch 3 at q = (1/5, 1/17, −1/5), ×4, 21 cm⁻¹, 2.7 km/s, 10 ps, 1.5%; branch 3 at q = (1/5, 1/17, 0), ×4, 19 cm⁻¹, 2.5 km/s, 12 ps, 1.5%; branch 1 at q = (1/5, 0, −1/5), ×2, 9 cm⁻¹, 1.6 km/s, 42 ps, 1.4%. The modes nearest Γ also stand for the longer waves that the mesh misses, so their shares, and those of the lowest frequencies, depend on the mesh. The four-phonon rates are sampled at random, so the lifetime and share of a mode that is scattered mostly that way can be far off.", "It would be 20% higher without four-phonon scattering, the same with one isotope of each element, and 3% lower by relaxation times, which treat every collision as resisting the flow. Tunnelling between modes gives 26% of it, or 0.16 W/(m K), which is left out of the shares of the heat above. Tunnelling isn't calculated again for any figure in grains, with one isotope or without four-phonon scattering. Our own correction for the longest sound waves, which phono3py's mesh samples poorly, gives 9% of the conductivity. In grains of 100 nm, whose walls scatter every phonon, it is 0.56 W/(m K), or 88% as much.", "At 600 K its phonons are strongly damped. Heat then also shifts their frequencies, which is left out, and can change the value by a third or more.", "A separate calculation of its harmonic spectrum, by frozen waves, found no imaginary mode at its own wavevectors."]}, "run_times": {"this_property": ["Drawing of randomly displaced supercells: 2 s on 4 vCPUs (AMD EPYC).", "r²SCAN+rVV10 single point, 122 runs: from 10 s (48 atoms, 4 k-points) to 68 s (60 atoms, 18 k-points) on 16 vCPUs, summing to 41 min.", "r²SCAN DFPT permittivity and Born charges with their ground state (12 atoms, 81 k-points, 375-point k-mesh for the density and further k-points of its own for the field's response): 4.4 min on 16 vCPUs (AMD EPYC).", "phono3py and FourPhonon, phonon Boltzmann transport with three-phonon scattering and randomly sampled four-phonon processes, after a fit of force constants to given forces (12 atoms, 850 three-phonon q-points): 7.4 min on 16 vCPUs (Intel Xeon).", "Together these used 14 vCPU-hours."]}}